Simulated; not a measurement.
{"formula": "Ca5MgGa4", "space_group": "P4/mmm", "property": "orbital make-up of the electronic states", "method": {"name": "r²SCAN, with Löwdin's projections of the states", "program": "our DFT code", "known_error": "In our tests on 61 crystals, our DFT code and VASP agreed within 0.05 eV on a centre and 1 point on a share nine times in ten, but another choice of orbitals often changes a share by 10 to 60% of itself, and typically moves a centre by 0.1 eV, or by 0.3 for an early metal's d and 0.7 for a metal's p."}, "notes": ["Our DFT code projects the states on free atoms' orbitals, made orthogonal by Löwdin's method, and our own script averages over energy, so counts and shares are approximate.", "A shell's centre is the mean energy of the middle 80% of its filled states, over all its element's atoms, and its marks are the means around their 10% and 90% points. Its count includes its share of the bonds, so a formally empty shell has one too.", "Energies are from the Fermi level, and states are counted down to −17 eV. A shell may have gaps between its marks, so its centre is a mean and needn't be a level. Weight in a distant band can pull a mark far out, and the centre too.", "Densities of states are of both spins, and are converged to about 5%, except beside narrow peaks and in dips. Those at the Fermi level are averaged over about 0.1 eV, so beside a steep edge they take in its tail.", "The rest of the states lies in shells that aren't named, such as most elements' outer s, or in no orbital, as between the atoms. Most metals' empty p shells aren't projected on, so their neighbours' counts and shares take in part of that weight.", "The empty d shell of Ca is projected on for the shares, and not for the counts.", "The d shell of Ca is wide enough to take in part of the neighbours' states, so its weight at the Fermi level can be too high."], "structure": {"cell": {"a": 3.668, "c": 19.007}, "sites": [["Ca", "1a", 0, 0, 0], ["Ca", "2g", 0, 0, 0.1909], ["Ca", "2g", 0, 0, 0.3801], ["Mg", "1d", 0.5, 0.5, 0.5], ["Ga", "2h", 0.5, 0.5, 0.0948], ["Ga", "2h", 0.5, 0.5, 0.2881]], "relaxed_in": "r²SCAN", "starting_structure": "a calculated one from the Alexandria database"}, "values": {"filled_shells": {"Ga 4s": {"electrons_per_atom": 1.6, "centre_eV": -5.84, "lower_mark_eV": -7.1, "upper_mark_eV": -3.0}, "Ga 4p": {"electrons_per_atom": 2.8, "centre_eV": -1.44, "lower_mark_eV": -3.9, "upper_mark_eV": -0.4}}, "states_at_the_fermi_level_per_eV_per_atom": 0.48, "mean_states_per_eV_per_atom_in_ranges_from_the_fermi_level": {"−1.5 to 0 eV": 0.6, "−0.3 to 0 eV": 0.47, "0 to 0.3 eV": 0.47, "0 to 1.5 eV": 0.48}, "shares_at_the_fermi_level_percent": {"Ga 4p": 42, "Ca 3d": 39, "Ga 4s": 3, "the rest": 15}, "states_at_the_fermi_level_per_eV_per_atom_of_its_element": {"Ca 3d": 0.37, "Ga 4s": 0.04, "Ga 4p": 0.51}}, "ground_state": {"method": "r²SCAN", "program": "our DFT code", "energy_above_hull_meV_per_atom": 59, "magnetic_order": "none"}, "notes_on_the_results": {"notes": ["Within 1.5 eV of the Fermi level the density of states, per eV and atom and averaged over about 0.1 eV, is highest (0.79) at the lower end of that range. Within 1.5 eV of the Fermi level it is lowest (0.44) at +0.70 eV."]}, "run_times": {"this_property": ["Our DFT code, r²SCAN single point with density of states, 2 runs (10 atoms, 300 k-points, 1,296-point k-mesh for the density of states): 19 to 23 s each on 16 vCPUs (AMD EPYC).", "Of these, the runs added for the analysis of the shells (methods run: r²SCAN) used 6.1 vCPU-minutes.", "Of these, the runs added for the analysis of the Fermi level (methods run: r²SCAN) used 5.1 vCPU-minutes.", "A calculation may also rest on runs that weren't added for it."]}}